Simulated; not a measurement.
{"series": "Scattering at the faces of Ir (fcc), with one adsorbed Ir in the cell", "what_changes": "the face", "about": "These values are gathered from the members' own records, and the series may have further members that aren't given here. A pair of members is compared in the methods that have both. The methods disagree on it if two put it in opposite orders, each by more than any stated margin, and it's otherwise too close to tell if one is within that margin. Signs are counted likewise. A percentage is null where the mean size is within the margin. Agreement between methods doesn't show that they're right.", "quantities": [{"quantity": "the defect's cross-section, in Å²", "methods_and_checks": ["Plane-wave PAW DFT in the DFT code gave the probabilities with which the face reflects each Bloch state at the Fermi level of a half-infinite crystal into each other one. Boltzmann's equation then gave what that costs a current along the face, with the crystal's own band velocities and one mean free path for all states. Nothing is fitted. Structures were relaxed in r²SCAN (with rVV10 under a sheet), in cells about 1 nm wide, but for steps and ordered layers. A learned potential first relaxed any defects and roughness, and annealed or melted any cover that was laid at random, which may have ordered. All methods share those structures. Faces and their endings were chosen by their geometry, and not by their energies. drift_lost is 0 for a face that keeps every electron's velocity along it, and 1 for a diffuse one, and it passes 1 where electrons are turned back. One minus it is the specularity that gives a thick film the same resistivity under Fuchs' boundary condition on this crystal's own Fermi surface. That isn't the one that the free-electron formula would fit, nor the share that keeps its wavevector. The added resistivity times the thickness is for one such face on a film that is much thicker than the mean free path, and doesn't depend on that path. Both are means over the current's directions in the face, unless one is named. A point defect's cross-section is the rise in drift_lost over the flat bare face's, times the area for each defect. The atoms are frozen. Left out are roughness on scales beyond the cell, any conduction by surface states or by a covering layer itself, collisions while an electron lingers at the face, and a thin film's own quantised bands. This method missed its lab check. The main method differed from 14 measured rises in resistivity of thin single-crystal films, of 6 elemental metals, by a factor of 1.8 on average (all too low), with a guessed roughness or cover and the other face diffuse. In the one magnet it was over fourfold too low. It differed from 12 measured effects of covering or roughening a face by a factor of 2.0 on average, and on differences between one metal's covers did hardly better than predicting none. Nearly all of those measurements are from one laboratory. No compound has a firm check. Earlier calculations of scattering at faces missed too. For adsorbates in eight small cells, a cutoff of 570 eV, a thicker slab and a denser self-consistent mesh each moved drift_lost by at most 1.5%, four times the summed k-points by at most 3% (but one bare face's by 7%), and a deeper and finer relaxation by at most 6%. Cells 1.5 times as wide moved it by at most 3% for four rough faces and by +13% for an oxidised one, and raised four lone adsorbates' cross-sections by 0 to 23%. A smearing of 0.2 eV can itself change a face's reflections. Quantum wave packets, in tight-binding models fitted to DFT, were run on wide unrelaxed films 4 to 10 nm thick, with a lifetime of 15 fs. Their rise over the bulk's resistivity was the following multiple of this model's for the same finite film: 1.07 to 1.4 for rough Cu(111) and Cu(100), 1.4 to 1.6 for rough Rh(111), 1.6 to 2.4 for rough Mo(100), 0.8 to 0.9 for flat Cu(111), 1.2 to 1.3 for flat Rh(111), and 1.6 to 1.9 for flat Mo(100). On flat Cu(100) they gave a rise of 2 to 4%, where this model gives under 0.5%."], "members": [{"member": "Ir(111)", "note": "It has one in each 102 Å².", "r²SCAN": 23.0, "PBEsol": 20.8, "LAK": 25.4, "PBEsol+SOC": 22.9}, {"member": "Ir(100)", "note": "It has one in each 118 Å².", "r²SCAN": 26.6, "PBEsol": 27.4, "LAK": 26.5, "PBEsol+SOC": 29.0}], "agreement": {"margin": 1.5, "all methods": {"on_each_member's_sign": {"agree": 2, "disagree": 0}, "on_each_pair's_order": {"agree": 0, "disagree": 0, "too_close_to_tell": 1}}, "PBEsol against r²SCAN": {"on_each_member's_sign": {"agree": 2, "disagree": 0}, "on_each_pair's_order": {"agree": 1, "disagree": 0}, "mean_difference": -0.7, "mean_absolute_difference_as_percent_of_the_mean_size": 6.0, "mean_absolute_difference_in_changes_between_members_as_percent_of_their_mean_size": 83.3}, "LAK against r²SCAN": {"on_each_member's_sign": {"agree": 2, "disagree": 0}, "on_each_pair's_order": {"agree": 0, "disagree": 0, "too_close_to_tell": 1}, "mean_difference": 1.15, "mean_absolute_difference_as_percent_of_the_mean_size": 5.0, "mean_absolute_difference_in_changes_between_members_as_percent_of_their_mean_size": 69.4}, "PBEsol+SOC against r²SCAN": {"on_each_member's_sign": {"agree": 2, "disagree": 0}, "on_each_pair's_order": {"agree": 1, "disagree": 0}, "mean_difference": 1.15, "mean_absolute_difference_as_percent_of_the_mean_size": 5.0, "mean_absolute_difference_in_changes_between_members_as_percent_of_their_mean_size": 69.4}}}, {"quantity": "the rise in resistivity times thickness for one defect on each nm², in µΩ cm nm", "methods_and_checks": ["Plane-wave PAW DFT in the DFT code gave the probabilities with which the face reflects each Bloch state at the Fermi level of a half-infinite crystal into each other one. Boltzmann's equation then gave what that costs a current along the face, with the crystal's own band velocities and one mean free path for all states. Nothing is fitted. Structures were relaxed in r²SCAN (with rVV10 under a sheet), in cells about 1 nm wide, but for steps and ordered layers. A learned potential first relaxed any defects and roughness, and annealed or melted any cover that was laid at random, which may have ordered. All methods share those structures. Faces and their endings were chosen by their geometry, and not by their energies. drift_lost is 0 for a face that keeps every electron's velocity along it, and 1 for a diffuse one, and it passes 1 where electrons are turned back. One minus it is the specularity that gives a thick film the same resistivity under Fuchs' boundary condition on this crystal's own Fermi surface. That isn't the one that the free-electron formula would fit, nor the share that keeps its wavevector. The added resistivity times the thickness is for one such face on a film that is much thicker than the mean free path, and doesn't depend on that path. Both are means over the current's directions in the face, unless one is named. A point defect's cross-section is the rise in drift_lost over the flat bare face's, times the area for each defect. The atoms are frozen. Left out are roughness on scales beyond the cell, any conduction by surface states or by a covering layer itself, collisions while an electron lingers at the face, and a thin film's own quantised bands. This method missed its lab check. The main method differed from 14 measured rises in resistivity of thin single-crystal films, of 6 elemental metals, by a factor of 1.8 on average (all too low), with a guessed roughness or cover and the other face diffuse. In the one magnet it was over fourfold too low. It differed from 12 measured effects of covering or roughening a face by a factor of 2.0 on average, and on differences between one metal's covers did hardly better than predicting none. Nearly all of those measurements are from one laboratory. No compound has a firm check. Earlier calculations of scattering at faces missed too. For adsorbates in eight small cells, a cutoff of 570 eV, a thicker slab and a denser self-consistent mesh each moved drift_lost by at most 1.5%, four times the summed k-points by at most 3% (but one bare face's by 7%), and a deeper and finer relaxation by at most 6%. Cells 1.5 times as wide moved it by at most 3% for four rough faces and by +13% for an oxidised one, and raised four lone adsorbates' cross-sections by 0 to 23%. A smearing of 0.2 eV can itself change a face's reflections. Quantum wave packets, in tight-binding models fitted to DFT, were run on wide unrelaxed films 4 to 10 nm thick, with a lifetime of 15 fs. Their rise over the bulk's resistivity was the following multiple of this model's for the same finite film: 1.07 to 1.4 for rough Cu(111) and Cu(100), 1.4 to 1.6 for rough Rh(111), 1.6 to 2.4 for rough Mo(100), 0.8 to 0.9 for flat Cu(111), 1.2 to 1.3 for flat Rh(111), and 1.6 to 1.9 for flat Mo(100). On flat Cu(100) they gave a rise of 2 to 4%, where this model gives under 0.5%."], "members": [{"member": "Ir(111)", "note": "It has one in each 102 Å².", "r²SCAN": 1.35, "PBEsol": 1.22, "LAK": 1.5, "PBEsol+SOC": 1.43}, {"member": "Ir(100)", "note": "It has one in each 118 Å².", "r²SCAN": 1.97, "PBEsol": 2.01, "LAK": 1.99, "PBEsol+SOC": 2.23}], "agreement": {"margin": 0.2, "all methods": {"on_each_member's_sign": {"agree": 2, "disagree": 0}, "on_each_pair's_order": {"agree": 1, "disagree": 0}}, "PBEsol against r²SCAN": {"on_each_member's_sign": {"agree": 2, "disagree": 0}, "on_each_pair's_order": {"agree": 1, "disagree": 0}, "mean_difference": -0.045, "mean_absolute_difference_as_percent_of_the_mean_size": 5.1, "mean_absolute_difference_in_changes_between_members_as_percent_of_their_mean_size": 27.4}, "LAK against r²SCAN": {"on_each_member's_sign": {"agree": 2, "disagree": 0}, "on_each_pair's_order": {"agree": 1, "disagree": 0}, "mean_difference": 0.085, "mean_absolute_difference_as_percent_of_the_mean_size": 5.1, "mean_absolute_difference_in_changes_between_members_as_percent_of_their_mean_size": 21.0}, "PBEsol+SOC against r²SCAN": {"on_each_member's_sign": {"agree": 2, "disagree": 0}, "on_each_pair's_order": {"agree": 1, "disagree": 0}, "mean_difference": 0.17, "mean_absolute_difference_as_percent_of_the_mean_size": 10.2, "mean_absolute_difference_in_changes_between_members_as_percent_of_their_mean_size": 29.0}}}]}